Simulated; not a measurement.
{"formula": "CaZn3O4", "space_group": "Amm2", "property": "large polarons", "method": {"name": "r²SCAN, by Fröhlich's model and Feynman's solution of it, from the band masses, the Born charges and the vibrations at Γ", "program": "dft", "known_error": "In our tests on six simple semiconductors and halides, the electrons' coupling lay within 20% of the value that follows from measurements in five (listed by Devreese, arXiv:cond-mat/0004497) and was half of it in CuCl (whose measured phonon we took from memory), and holes, edges of d or f bands and compounds of Pb, Bi or Po weren't tested."}, "notes": ["The remaining notes are on the crystal's structure and ground state.", "The gap of an oxide of Zn, Cd, In or tetravalent Sn in r²SCAN is often half the real one."], "caution": "Some of these results are doubtful; see the notes after them.", "structure": {"cell": {"a": 3.318, "b": 7.494, "c": 8.043}, "sites": [["Ca", "2a", 0, 0, 0], ["Zn", "2a", 0, 0, 0.3939], ["Zn", "4e", 0.5, 0.202, 0.6757], ["O", "2b", 0.5, 0, 0.2429], ["O", "2b", 0.5, 0, 0.8198], ["O", "4d", 0, 0.2042, 0.5461]], "relaxed_in": "r²SCAN", "starting_structure": "a calculated one from the Alexandria database"}, "values": {"electron_frohlich_coupling": null, "electron_polaron_binding_meV": null, "electron_polaron_mass_m_e": null, "hole_frohlich_coupling": null, "hole_polaron_binding_meV": null, "hole_polaron_mass_m_e": null, "mean_longitudinal_polar_phonon_meV": null}, "ground_state": {"method": "r²SCAN", "program": "dft", "energy_above_hull_meV_per_atom": 97, "magnetic_order": "none"}, "notes_on_the_results": {"notes": ["A vibration at Γ is imaginary, at 49i cm⁻¹, so the crystal would distort. That vibration's kinetic energy is 51% O and 47% Zn. The model can't be solved with that vibration. ε∞, which doesn't depend on the vibrations, is 4.17."]}, "run_times": {"this_property": ["r²SCAN DFPT Γ-point phonons, permittivity and Born charges with their ground state (8 atoms, 144 k-points, further k-points of its own for the field's response): 53 s on 16 vCPUs (Intel Xeon).", "r²SCAN single point with band energies, 2 runs (8 atoms, 90 k-points): 15 s (bands at 56 k-points) and 19 s (bands at 98 k-points) on 4 vCPUs (Intel Xeon).", "Together these used 16 vCPU-minutes."]}}